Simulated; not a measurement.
{"formula": "LaScGe", "space_group": "I4/mmm", "property": "surface energy and work function", "of": {"face": "(1 0 1)", "termination": "half a plane of Sc, with La at 0.75 Å beneath it as cut"}, "method": {"name": "r²SCAN on a slab", "program": "dft", "known_error": "In our r²SCAN tests on four faces of Fe and Ni, work functions were 0.25 to 1.0 eV too low, and Fe's mean surface energy matched measurement; other magnets' are untested."}, "notes": ["The slab was started in the crystal's magnetic order, and no other was tried at the face.", "The surface stress is rough: in our test on one face of a metal, it went from 0.8 to 1.9 N/m with the mesh and the thickness.", "The cut leaves half of one plane on each side, and a face that ends in a whole plane can have very different values.", "The slab is bare and stoichiometric. A learned potential (PET-OMat) chose its cut and starting positions, from which r²SCAN relaxed it. A reconstruction may have been missed, and no other thickness was tried.", "The remaining notes are on the crystal's structure and ground state.", "r²SCAN can give a metal moments that are too large, or that the real one lacks, and can choose the wrong order."], "structure": {"cell": {"a": 4.371, "c": 16.376}, "sites": [["La", "4e", 0, 0, 0.1771], ["Sc", "4c", 0, 0.5, 0], ["Ge", "4e", 0, 0, 0.382]], "relaxed_in": "r²SCAN", "starting_structure": "a calculated one from the Materials Project", "slab": {"atoms": 36, "thickness_A": 12.7, "surface_cell": {"a": 4.37, "b": 16.95, "gamma": 90.0}}}, "values": {"surface_energy_J_per_m2": 1.26, "work_function_eV": 2.68, "tensile_surface_stress_averaged_over_directions_N_per_m": 1.3, "outer_atoms_move_out_from_slab_middle_A": {"Sc": -0.12}}, "ground_state": {"method": "r²SCAN", "program": "dft", "energy_above_hull_meV_per_atom": 0, "magnetic_order": "ferromagnetic"}, "notes_on_the_results": {"notes": ["The cut breaks 10.8 La–Ge (3.24 Å), 10.8 La–Sc (3.63 Å), 5.4 La–La (3.91 Å), 5.4 Sc–Ge (2.92 Å) and 5.4 Sc–Sc (3.09 Å) bonds per nm², for the two new faces together.", "Another cut of this face gives 1.29 J/m², as the mean of its two sides.", "Another cut of this face gives 1.26 J/m², as the mean of its two sides."]}, "run_times": {"this_property": ["The learned potential PET-OMat, first guess at the structure, which DFT may not use (6 atoms): 12 s on 4 vCPUs (AMD EPYC).", "The learned potential PET-OMat, screening and relaxations of candidate slabs, 3 runs (at most 96 atoms): from 22 s (1 face) to 62 s (12 faces) on 16 vCPUs (Intel Xeon), summing to 1.8 min.", "r²SCAN relaxation in a fixed cell, 6 runs (spin-polarised, cell with vacuum): from 23 s (12 atoms, 81 k-points, 4 steps) to 5.5 min (18 atoms, 45 k-points, 4 steps) on 16 vCPUs (AMD EPYC), summing to 22 min.", "r²SCAN single point, 11 runs (spin-polarised): from 26 s (12 atoms, 169 k-points, cell with vacuum) to 7.3 min (18 atoms, 91 k-points, cell with vacuum) on 16 vCPUs (AMD EPYC), summing to 31 min.", "Together these used 15 vCPU-hours.", "These runs were for 6 cuts of its faces together."]}}